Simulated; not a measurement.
{"formula": "KYb(C2O4)2·4H2O", "space_group": "C2/c", "property": "relaxed structure and formation energy", "method": {"name": "r²SCAN+rVV10", "program": "dft", "known_error": "On molecular and organic crystals with hydrogen in our tests, none with a Hubbard U, it put 14 formation energies 0.1 eV per atom below their measured enthalpies, and made volumes 5% too small, on average. Its competing phases and elements may have used any of our builds. Put on one zero, their energies agreed within 0.13 meV per atom in nine of ten, but about one magnetic run in fifty ended in another state."}, "notes": ["The values with spin–orbit coupling rest on a further run, with no atom moved and the spins started along c. All the others leave it out.", "The hull is built from a list of measured and predicted phases of these elements, in the same method. Most of those were relaxed by a learned potential and then loosely by DFT, which in a few left the potential's cell as it was.", "The formation energy leaves out zero-point energy, which matters with so much hydrogen.", "A label such as H1 counts that element's sites, in the structure's order.", "r²SCAN binds trivalent Yb too weakly, by about 0.6 eV for each Yb atom beyond its usual error, and divalent YbCl₂ by 0.4, in our tests against measurement. It also puts Yb's filled 4f levels too high, which narrows the gap of a compound of divalent Yb or closes it.", "Beside the open 4f shell of trivalent Ce, Eu or Yb, the gap in r²SCAN+rVV10 usually opens at the 4f levels, and was 4 to 8 times too narrow in our tests on five oxides.", "With spin–orbit coupling a gap in r²SCAN+rVV10 is usually too narrow, so it needn't be nearer the real one than the gap without.", "r²SCAN+rVV10 can choose the wrong magnetic order, or give one to a crystal that really has none."], "caution": "Some of these results are doubtful; see the notes after them.", "structure": {"cell": {"a": 15.271, "b": 8.665, "c": 11.238, "beta": 132.36}, "sites": [["K", "4e", 0, 0.1265, 0.25], ["Yb", "4e", 0, 0.6274, 0.25], ["H", "8f", 0.1052, 0.1499, 0.0963], ["H", "8f", 0.1743, 0.006, 0.6667], ["H", "8f", 0.2373, 0.2604, 0.6538], ["H", "8f", 0.2476, 0.3801, 0.417], ["C", "8f", 0.0127, 0.4188, 0.0357], ["C", "8f", 0.2272, 0.167, 0.9711], ["O", "8f", 0.0144, 0.3118, 0.9616], ["O", "8f", 0.0298, 0.4068, 0.1606], ["O", "8f", 0.1182, 0.1512, 0.8571], ["O", "8f", 0.1628, 0.0932, 0.1964], ["O", "8f", 0.1961, 0.1698, 0.5844], ["O", "8f", 0.196, 0.438, 0.9549]], "relaxed_in": "r²SCAN+rVV10", "before_relaxation": {"source": "a measured one from the Crystallography Open Database", "space_group": "I4_1/a", "origin_choice": 2, "cell": {"a": 11.35, "c": 8.914}, "sites": [["K", "4a", 0, 0.25, 0.125], ["Yb", "4b", 0, 0.25, 0.625], ["H", "16f", 0.0973, 0.002, 0.8713], ["H", "16f", 0.1625, 0.4863, 0.9986], ["C", "16f", 0.0038, 0.4756, 0.4198], ["O", "16f", 0.0045, 0.0524, 0.6836], ["O", "16f", 0.0084, 0.3673, 0.4063], ["O", "16f", 0.1434, 0.4557, 0.0822]]}}, "values": {"formation_energy_eV_per_atom": -1.482, "energy_above_hull_meV_per_atom": 33, "cohesive_energy_eV_per_atom": 4.82, "band_gap_eV": 1.02, "gap_is_direct": false, "least_direct_gap_eV": 1.03, "density_g_per_cm3": 2.78, "volume_Å3_per_atom": 10.56, "magnetic_order": "antiferromagnetic", "kind_of_order_is_decided_in_this_method": false, "net_moment_μB_per_formula_unit": 0.0, "formation_energy_with_spin_orbit_eV_per_atom": -1.486, "band_gap_with_spin_orbit_eV": 0.85, "dimensions_of_bonding": 3, "is_polar": false, "nearest_neighbours_Å": {"H–O": 0.97, "C–O": 1.25, "Yb–O": 2.3, "K–O": 2.75}, "neighbours": {"K": "8 O at 2.75 to 2.94 Å", "Yb": "8 O (4 at 2.30 and 4 at 2.34 Å)", "H1, H2, H3 and H4": "1 O at 0.97 to 0.98 Å, facing 1 O at 1.82 to 1.93 Å (O–H···O 150 to 170°)", "C1 and C2": "2 O at 1.25 to 1.26 Å (127° apart) and 1 C at 1.54 Å", "O1 and O6": "1 C at 1.26 Å and 1 Yb at 2.30 Å", "O2 and O3": "1 C at 1.25 Å, 1 Yb at 2.34 Å and 1 K at 2.75 to 2.78 Å", "O4 and O5": "2 H at 0.97 to 0.98 Å (106° apart) and 1 K at 2.84 to 2.94 Å"}, "lowest_mixture_of_other_formulas": [{"formula": "H2O", "space_group": "R-3", "share_of_atoms": 0.462, "formation_energy_eV_per_atom": -1.067, "structure_is_from": "the Materials Project"}, {"formula": "KYb(CO3)2", "space_group": "C2/c", "share_of_atoms": 0.385, "formation_energy_eV_per_atom": -2.243, "structure_is_from": "the Materials Project"}, {"formula": "CO2", "space_group": "Pa-3", "share_of_atoms": 0.115, "formation_energy_eV_per_atom": -1.384, "structure_is_from": "the Materials Project"}, {"formula": "C", "share_of_atoms": 0.038}], "energy_above_that_mixture_meV_per_atom": 33}, "measured": ["The calculation began from the structure of COD 2232775 (Zhang et al., Acta Crystallographica E, 2011, doi:10.1107/S1600536811046022)."], "notes_on_the_results": {"notes": ["DFT reaches this structure both by itself and after a learned potential has taken the relaxation's first steps. No distortion of lower symmetry was looked for, except any that an order of spins or orbitals brings, so the crystal may be unstable against one.", "The lowest orders that were compared lie within 1 meV per magnetic atom of each other, so in this method the crystal would order only below about 10 K, if at all, unless other pairs of spins couple more strongly.", "The crystal's relaxation began in space group I4_1/a with 52 atoms in the primitive cell, and didn't keep that symmetry.", "The formation energy is relative to bcc K, fcc Yb, H₂ molecules, graphite and O₂ molecules.", "No other structure of this formula was found to lie lower.", "The magnetic order is undecided, since the lowest states are too close to rank with confidence.", "The gap depends on the order: in r²SCAN+rVV10 and on the same k-points, another state, with a net moment of 1.0 μB per formula unit, has a gap that is 0.13 eV narrower.", "The starting structure's symmetry leaves electrons in a partly filled degenerate level, so strains that split it were tried too, and led to this state.", "Spin–orbit coupling, which the search of orders leaves out, splits an f shell's levels by itself, so the real crystal may gain nothing by distorting.", "The band gap is indirect, from Γ to the zone-boundary point k = (1, 0, −0.5). The least direct gap lies at Γ. Here k is in the reciprocal axes of the conventional cell."]}, "run_times": {"relaxation_and_ground_state": ["The learned potential PET-MAD, first guess at the structure, which DFT may not use (52 atoms): 24 s on 4 vCPUs (AMD EPYC).", "r²SCAN+rVV10 single point, 6 runs (52 atoms, spin-polarised): from 26 s (3×3×3 k-mesh, light settings) to 2.2 min (180 k-points) on 16 vCPUs (AMD EPYC), summing to 6.3 min.", "r²SCAN+rVV10 relaxation, 2 runs (52 atoms, spin-polarised): 3.4 min (3×3×3 k-mesh, 8 steps) and 8.9 min (96 k-points, 10 steps) on 16 vCPUs (AMD EPYC).", "r²SCAN+rVV10 single point, 17 runs: from 8 s (52 atoms, 32 k-points, light settings) to 98 s (52 atoms, 96 k-points, spin-polarised) on 16 vCPUs (AMD EPYC), summing to 9.9 min.", "r²SCAN+rVV10 relaxation, 2 runs (spin-polarised): 83 s (52 atoms, 32 k-points, 11 steps) and 86 s (104 atoms, 18 k-points, 8 steps) on 16 vCPUs (AMD EPYC).", "r²SCAN+rVV10 single point with band energies, 3 runs (52 atoms, spin-polarised): from 30 s (16 k-points, bands at 10 k-points) to 2.2 min (96 k-points, bands at 46 k-points) on 16 vCPUs (AMD EPYC), summing to 4.1 min.", "r²SCAN+rVV10+SOC single point with band energies, 2 runs (52 atoms, 16 k-points): 67 s (bands at 10 k-points) and 94 s (with a search for the band edges over many further k-points) on 16 vCPUs (AMD EPYC).", "Together these used 10 vCPU-hours."]}}